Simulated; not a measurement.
{"material": "amorphous Si₅₃Ca₄₇ oxide", "nominal_atomic_percent": {"Ca": 18.58, "O": 60.47, "Si": 20.95}, "how_its_cells_were_made": "The learned potential PET-MAD-S 1.6 cooled 6 melts of about 100 atoms (starting temperature 3500 to 4000 K) at 78 to 88 K/ps, with its pressure corrected to DFT's, to 45% of their starting temperature, and then to 300 K in a few ps. VASP, in r²SCAN+rVV10 without spin, then relaxed each glass's atoms and volume at 0 K. Springs kept the hot anions from pairing. So fast a quench leaves more disorder than a real glass has, and the composition may really crystallise or unmix.", "cells": 6, "density": {"method": "The volume that VASP's r²SCAN+rVV10 gave after the learned potential's quench.", "known_error": "It was 4% from the measured density (root mean square) in 45 oxide glasses and dense films.", "g_per_cm3": 2.79}, "thermal_conductivity": {"method": "Calculated by the harmonic theory of Allen and Feldman, in r²SCAN+rVV10 without spin, by our plane-wave PAW DFT code. That relaxed each cell's atoms again at its volume, to 0.003 eV/Å, and found its force constants by perturbation theory, at 500 eV and Γ. They were interpolated to 4×4×4 wavevectors, with the long-ranged forces of the Born charges. A mode's diffusivity sums its couplings to the others by the heat flux, and we gave that sum's delta function a Gaussian's standard deviation of 1.2 to 1.3 meV, which is four spacings of the lower half of the modes. The modes have Bose–Einstein statistics, and the structure is frozen at every temperature. Anharmonicity, the long free paths of sound waves, any electrons' heat and a film's interfaces are left out.", "known_error": "It usually reads low, and it failed its check on films. For about 55 bulk oxide glasses at room temperature, it gave a median 0.8 of the measured value, and 0.65 to 1.1 for eight in ten. About a quarter of those were measured as diffusivities, which we multiplied by our own heat capacities. For 19 oxide and nitride films the median was 0.8 too, but that range was 0.5 to 1.6, and it predicted the changes between one laboratory's films no better than assuming none. In–Zn and In–Ga–Zn oxides read 0.45 to 0.75, and no oxide of Hf or Zr could be checked. Other temperatures are nearly unchecked, and the cold values can be much lower still, as Si₃N₄'s was at 100 K.", "numerical_tests": "In tests on three to fourteen oxide cells each, other k-points, a higher cutoff or HSE06 moved the value at 300 K by under 2%. Twice the atoms moved Al₂O₃'s by 2%, and SiO₂'s by −1 ± 8%. VASP's force constants, with our own sum, agreed within 3% in two cells.", "cautions": ["Some of these results are doubtful; see the notes after them."], "at_300_k_w_per_m_k": 0.816, "its_standard_error_over_the_cells": 0.02, "by_cell_at_300_k_w_per_m_k": {"1": 0.767, "2": 0.89, "3": 0.827, "4": 0.845, "5": 0.789, "6": 0.776}, "thermal_diffusivity_at_300_k_mm2_per_s": 0.399, "by_temperature_w_per_m_k": {"100 K": 0.461, "150 K": 0.612, "200 K": 0.707, "250 K": 0.77, "300 K": 0.816, "400 K": 0.876, "500 K": 0.912, "600 K": 0.936}, "notes_on_the_results": {"cautions": ["In cells 3 and 4, some interpolated modes away from Γ are imaginary, and are left out."]}}, "minimum_thermal_conductivity": {"method": "Cahill and Pohl's formula, for comparison, with the speeds of sound from Voigt's averages of VASP's r²SCAN+rVV10 elastic constants. For those a learned potential proposed how the ions follow a strain.", "known_error": "For about 75 oxides and nitrides, the value at 300 K was a median 1.0 times the measured one, and 0.7 to 1.6 for eight in ten. Such cells' Young's moduli average about a fifth under the measured ones, so the speeds are probably a tenth low.", "longitudinal_and_transverse_speeds_km_per_s": [5.82, 3.12], "at_300_k_w_per_m_k": 1.0, "at_high_temperature_w_per_m_k": 1.2}, "thermodynamics": {"method": "Our harmonic sums over the same r²SCAN+rVV10 modes of our DFT code, at constant volume.", "known_error": "They weren't checked against measurements. They leave out anharmonicity, expansion, the glass transition and the configurational entropy.", "heat_capacity_j_per_g_k": {"100 K": 0.294, "150 K": 0.448, "200 K": 0.566, "250 K": 0.658, "300 K": 0.732, "400 K": 0.837, "500 K": 0.905, "600 K": 0.95}, "vibrational_entropy_at_300_k_j_per_k_and_mole_of_atoms": 17.2, "zero_point_energy_mev_per_atom": 85.9}, "vibrations": {"method": "Our sums over the same harmonic r²SCAN+rVV10 modes and Allen–Feldman diffusivities of our DFT code, with the cells pooled. A participation ratio is 1 where all atoms share a mode's energy equally.", "known_error": "They weren't checked against measurements. In four cells of various glasses, VASP's wavenumbers agreed within about 5 cm⁻¹ (root mean square). So small a cell describes the lowest band poorly, and overstates a localised mode's participation ratio.", "columns": ["per cent of the modes", "their mean diffusivity in mm²/s", "per cent of the conductivity at 300 K", "their mean participation ratio at Γ", "per cent of the infrared intensity at Γ, by the Born charges of every cell"], "by_wavenumber_per_cm": {"0 to 100": [6.7, 0.845, 20.9, 0.4, 0.9], "100 to 200": [16.5, 0.572, 33.5, 0.41, 3.8], "200 to 300": [16.8, 0.405, 22.5, 0.41, 9.0], "300 to 400": [13.0, 0.26, 10.1, 0.4, 7.6], "400 to 500": [12.0, 0.219, 6.7, 0.39, 11.1], "500 to 600": [7.4, 0.193, 3.2, 0.35, 5.0], "600 to 700": [3.4, 0.087, 0.5, 0.19, 2.3], "700 to 800": [3.7, 0.09, 0.5, 0.16, 4.0], "800 to 900": [3.8, 0.061, 0.2, 0.1, 11.2], "900 to 1000": [7.8, 0.127, 0.8, 0.16, 22.6], "1000 to 1100": [7.3, 0.208, 0.9, 0.17, 17.9], "1100 to 1200": [1.5, 0.262, 0.2, 0.08, 4.1], "1200 to 1300": [0.1, 0.077, 0.0, 0.02, 0.5]}}, "dielectric_response": {"method": "Perturbation theory in r²SCAN+rVV10 by our DFT code, on a shifted 2×2×2 mesh, with the ions' part from the harmonic modes at Γ. One soft mode can dominate that part in a cell, so these are medians over every cell.", "known_error": "These weren't themselves checked against measurements. In 356 oxide cells both constants were a median 2% above those of a method in VASP, whose static constant erred by about 25% against measured oxides. That one was 1.6 to 1.8 times too high for five of nine films with much La or Zr, and only 0.4 to 0.6 of the four highest measured constants, those of Nb₂O₅, SrTa₂O₆, LaLuO₃ and a bismuth borate.", "electronic_dielectric_constant": 2.64, "static_dielectric_constant": 8.6, "mean_born_charges_e": {"Ca": 2.34, "O": -1.77, "Si": 3.02}}, "run_times": ["r²SCAN+rVV10 relaxation, perturbation theory with a field and Allen–Feldman sums in our DFT code, 6 runs (99 to 101 atoms): 372 to 501 s each on 16 vCPUs (AMD EPYC)."]}